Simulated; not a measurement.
{"formula": "CaRhRuO6", "space_group": "P-31c", "property": "magnetocrystalline anisotropy and orbital moments", "method": {"name": "r²SCAN with spin–orbit coupling, by second variation with a local stand-in for r²SCAN's exchange–correlation kernel in the spins' response", "program": "dft", "known_error": "Our tests hardly cover such a crystal, and so don't give its error."}, "notes": ["These values belong to the calculated collinear order, which may well not be the real one, and another order would have others.", "Orbital moments are means over a site's atoms, within atomic spheres, in second variation, and positive where parallel to the atom's spin.", "With 4d and 5d ions we have set three insulators against measurements, whose sizes are uncertain by a factor of two or three. For SrRu₂O₆ and NaOsO₃ r²SCAN gave the measured easy axis, but a smaller size, by up to about five times, or fifteen with canting left out. For (NH₄)₂ReF₆, with rubidium standing in for its ammonium, it gave about twice the size that a powder's susceptibility suggests, and the other sign.", "The finest k-mesh has 600 points, with 129 empty bands and a smearing of 0.05 eV.", "The anisotropy is for 0 K, and includes the dipolar energy. We haven't tested the orbital moments against measurements.", "The remaining notes are on the crystal's structure and ground state.", "The ground state leaves out spin–orbit coupling, which is strong on Rh and Ru, and can change or remove the moments, and with them the order and any gap.", "r²SCAN can choose the wrong magnetic order, or give one to a crystal that really has none."], "caution": "Some of these results are doubtful; see the notes after them.", "structure": {"cell": {"a": 5.18, "c": 9.759}, "sites": [["Ca", "2b", 0, 0, 0], ["Rh", "2c", "1/3", "2/3", 0.25], ["Ru", "2d", "2/3", "1/3", 0.25], ["O", "12i", 0.0046, 0.3782, 0.6425]], "relaxed_in": "r²SCAN", "starting_structure": "a calculated one from the Alexandria database"}, "values": {"anisotropy_constant_MJ_per_m3": -1.6, "anisotropy_energy_meV_per_magnetic_atom": -0.57, "easy_plane_at_right_angles_to": "c", "direction_is_clear_of_the_known_error": null, "orbital_moments_μB": {"spins along c": {"Rh": 0.042, "Ru": -0.035, "O": -0.002}, "spins along [1 −1 0]": {"Rh": 0.09, "Ru": -0.034, "O": -0.004}}}, "ground_state": {"method": "r²SCAN", "program": "dft", "energy_above_hull_meV_per_atom": 55, "magnetic_order": "antiferromagnetic", "kind_of_order_is_decided_in_this_method": false}, "notes_on_the_results": {"notes": ["In the calculated order, spins are opposed in all of the Rh–Ru pairs at 2.99 Å. The real crystal's pattern can be another.", "These values may be far off, even in sign, since it is an insulator whose Rh has 3 of one spin's d orbitals, and 1 of the other's, over 80% full. In a 4d or 5d ion with four d electrons, spin–orbit coupling may really cancel the moment.", "Spin–orbit coupling is added to the collinear state by second variation. In r²SCAN the spin moments within atomic spheres are Rh ±0.60, Ru ±1.18 μB. The magnetic atoms are taken to be those of Rh and Ru. Without spin–orbit coupling, and on a rough k-mesh, the gap is about 0.2 eV.", "The spins come out lying in the plane at right angles to c. Along c they cost 0.57 meV per magnetic atom more, so K = −1.60 MJ/m³, to within about 0.08 from the k-points and their smearing.", "In meV per magnetic atom, the energy along [1 −1 0] less that along c is made of −0.57 from spin–orbit coupling in second variation and +0.00 from the dipolar fields of every atom's moment, an anion's too (without a sample's shape). Half the change in each element's spin–orbit energy is Ca +0.00, Rh −1.25, Ru +0.46, O +0.00. That splits what two elements cause together equally between them, and would add up to the first part if second order were exact. Here the shares add up to −0.80, which is far from it, so they are at best a rough guide to which element causes the anisotropy.", "The remaining notes are on the crystal's structure and ground state.", "The magnetic order is undecided, since the lowest states are too close to rank with confidence.", "Without a U, the gap in r²SCAN of a compound with moments on an open d shell can be several times too narrow."]}, "run_times": {"this_property": ["r²SCAN single point with force-theorem magnetic anisotropy (18 atoms, 75 k-points, spin-polarised): 1.8 min on 4 vCPUs (AMD EPYC).", "r²SCAN single point with force-theorem magnetic anisotropy (18 atoms, 75 k-points, 600-point k-mesh for the non-self-consistent bands, spin-polarised): 1.9 min on 16 vCPUs (AMD EPYC).", "pymatgen, Ewald sums of magnetic dipoles: 1 s on 4 vCPUs (AMD EPYC).", "Together these used 37 vCPU-minutes."]}}